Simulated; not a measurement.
{"series": "Core levels after adsorption of HNMe2 on amorphous Al₂O₃", "what_changes": "how the surface is ended", "about": "These values are gathered from the members' own records, and the series may have further members that aren't given here. A pair of members is compared in the methods that have both. The methods disagree on it if two put it in opposite orders, each by more than any stated margin, and it's otherwise too close to tell if one is within that margin. Signs are counted likewise. A percentage is null where the mean size is within the margin. Agreement between methods doesn't show that they're right.", "quantities": [{"quantity": "N 1s binding energy from the clean face's vacuum level, in eV", "methods_and_checks": ["Plane-wave PAW DFT in VASP 6.6.1, as the difference of total energies with and without a core hole, corrected on a surface for the hole's periodic images. Each functional takes the same structure, which r²SCAN+rVV10 in our DFT code relaxed, mostly from a learned potential's proposal. Each element's binding energies are tied to one measured line, so the functionals' agreement on their size shows little, and it's their changes between members that test them. The runs have a frozen core, and on our test molecules r²SCAN's 2p shifts of Al, Si, P and S were on average 6 to 7% larger than all-electron PySCF's, by up to 0.6 eV, and some metals' were off by as large a share or more. A small shift whose initial- and final-state parts nearly cancel can be off by a larger one. A member with unlike atoms of an element gives the sort that its note names. Unless the quantity names an element, that atom can be of another element from one member to the next, as the one that binds comes first. Outside metals each face has its own zero, its vacuum level, so a change of binding energy between faces includes that of their potentials, and spectra wouldn't show it as it stands. Members can differ in their site and coverage, and their own records have the known errors."], "members": [{"member": "bare amorphous Al₂O₃", "note": "1s of N in HNMe2, bonded to H and 2 C, and to Al of the surface", "r²SCAN": 406.83, "HSE06": 406.89, "PBEsol": 406.86}, {"member": "amorphous Al₂O₃ with 7.2 F per nm²", "note": "1s of N in HNMe2, bonded to H and 2 C, and to Al of the surface; its sort is unchecked against measurements", "r²SCAN": 407.23, "HSE06": 407.33, "PBEsol": 407.27}, {"member": "amorphous Al₂O₃ with 7.2 OH per nm²", "note": "1s of N in HNMe2, bonded to H and 2 C, and to Al of the surface", "r²SCAN": 405.89, "HSE06": 405.97, "PBEsol": 405.92}], "agreement": {"margin": 0.1, "all methods": {"on_each_member's_sign": {"agree": 3, "disagree": 0}, "on_each_pair's_order": {"agree": 3, "disagree": 0}}, "HSE06 against r²SCAN": {"on_each_member's_sign": {"agree": 3, "disagree": 0}, "on_each_pair's_order": {"agree": 3, "disagree": 0}, "mean_difference": 0.08, "mean_absolute_difference_as_percent_of_the_mean_size": 0.0, "mean_absolute_difference_in_changes_between_members_as_percent_of_their_mean_size": 3.0}, "PBEsol against r²SCAN": {"on_each_member's_sign": {"agree": 3, "disagree": 0}, "on_each_pair's_order": {"agree": 3, "disagree": 0}, "mean_difference": 0.0333, "mean_absolute_difference_as_percent_of_the_mean_size": 0.0, "mean_absolute_difference_in_changes_between_members_as_percent_of_their_mean_size": 0.7}}}, {"quantity": "shift from free HNMe2's N bonded to H and 2 C, in eV", "methods_and_checks": ["Plane-wave PAW DFT in VASP 6.6.1, as the difference of total energies with and without a core hole, corrected on a surface for the hole's periodic images. Each functional takes the same structure, which r²SCAN+rVV10 in our DFT code relaxed, mostly from a learned potential's proposal. Each element's binding energies are tied to one measured line, so the functionals' agreement on their size shows little, and it's their changes between members that test them. The runs have a frozen core, and on our test molecules r²SCAN's 2p shifts of Al, Si, P and S were on average 6 to 7% larger than all-electron PySCF's, by up to 0.6 eV, and some metals' were off by as large a share or more. A small shift whose initial- and final-state parts nearly cancel can be off by a larger one. A member with unlike atoms of an element gives the sort that its note names. Unless the quantity names an element, that atom can be of another element from one member to the next, as the one that binds comes first. Outside metals each face has its own zero, its vacuum level, so a change of binding energy between faces includes that of their potentials, and spectra wouldn't show it as it stands. Members can differ in their site and coverage, and their own records have the known errors."], "members": [{"member": "bare amorphous Al₂O₃", "note": "1s of N in HNMe2, bonded to H and 2 C, and to Al of the surface; counted from free HNMe2's N bonded to H and 2 C", "r²SCAN": 1.97, "HSE06": 2.01, "PBEsol": 1.89}, {"member": "amorphous Al₂O₃ with 7.2 F per nm²", "note": "1s of N in HNMe2, bonded to H and 2 C, and to Al of the surface; counted from free HNMe2's N bonded to H and 2 C; its sort is unchecked against measurements", "r²SCAN": 2.37, "HSE06": 2.45, "PBEsol": 2.31}, {"member": "amorphous Al₂O₃ with 7.2 OH per nm²", "note": "1s of N in HNMe2, bonded to H and 2 C, and to Al of the surface; counted from free HNMe2's N bonded to H and 2 C", "r²SCAN": 1.03, "HSE06": 1.09, "PBEsol": 0.96}], "agreement": {"margin": 0.1, "all methods": {"on_each_member's_sign": {"agree": 3, "disagree": 0}, "on_each_pair's_order": {"agree": 3, "disagree": 0}}, "HSE06 against r²SCAN": {"on_each_member's_sign": {"agree": 3, "disagree": 0}, "on_each_pair's_order": {"agree": 3, "disagree": 0}, "mean_difference": 0.06, "mean_absolute_difference_as_percent_of_the_mean_size": 3.4, "mean_absolute_difference_in_changes_between_members_as_percent_of_their_mean_size": 3.0}, "PBEsol against r²SCAN": {"on_each_member's_sign": {"agree": 3, "disagree": 0}, "on_each_pair's_order": {"agree": 3, "disagree": 0}, "mean_difference": -0.07, "mean_absolute_difference_as_percent_of_the_mean_size": 3.9, "mean_absolute_difference_in_changes_between_members_as_percent_of_their_mean_size": 1.5}}}, {"quantity": "C 1s binding energy from the clean face's vacuum level, in eV", "methods_and_checks": ["Plane-wave PAW DFT in VASP 6.6.1, as the difference of total energies with and without a core hole, corrected on a surface for the hole's periodic images. Each functional takes the same structure, which r²SCAN+rVV10 in our DFT code relaxed, mostly from a learned potential's proposal. Each element's binding energies are tied to one measured line, so the functionals' agreement on their size shows little, and it's their changes between members that test them. The runs have a frozen core, and on our test molecules r²SCAN's 2p shifts of Al, Si, P and S were on average 6 to 7% larger than all-electron PySCF's, by up to 0.6 eV, and some metals' were off by as large a share or more. A small shift whose initial- and final-state parts nearly cancel can be off by a larger one. A member with unlike atoms of an element gives the sort that its note names. Unless the quantity names an element, that atom can be of another element from one member to the next, as the one that binds comes first. Outside metals each face has its own zero, its vacuum level, so a change of binding energy between faces includes that of their potentials, and spectra wouldn't show it as it stands. Members can differ in their site and coverage, and their own records have the known errors."], "members": [{"member": "bare amorphous Al₂O₃", "note": "1s of C in HNMe2, bonded to 3 H and N", "r²SCAN": 292.3, "HSE06": 292.35, "PBEsol": 292.2}, {"member": "amorphous Al₂O₃ with 7.2 F per nm²", "note": "1s of C in HNMe2, bonded to 3 H and N; its sort is unchecked against measurements", "r²SCAN": 292.45, "HSE06": 292.5, "PBEsol": 292.38}, {"member": "amorphous Al₂O₃ with 7.2 OH per nm²", "note": "1s of C in HNMe2, bonded to 3 H and N", "r²SCAN": 291.45, "HSE06": 291.49, "PBEsol": 291.35}], "agreement": {"margin": 0.1, "all methods": {"on_each_member's_sign": {"agree": 3, "disagree": 0}, "on_each_pair's_order": {"agree": 3, "disagree": 0}}, "HSE06 against r²SCAN": {"on_each_member's_sign": {"agree": 3, "disagree": 0}, "on_each_pair's_order": {"agree": 3, "disagree": 0}, "mean_difference": 0.0467, "mean_absolute_difference_as_percent_of_the_mean_size": 0.0, "mean_absolute_difference_in_changes_between_members_as_percent_of_their_mean_size": 1.0}, "PBEsol against r²SCAN": {"on_each_member's_sign": {"agree": 3, "disagree": 0}, "on_each_pair's_order": {"agree": 3, "disagree": 0}, "mean_difference": -0.09, "mean_absolute_difference_as_percent_of_the_mean_size": 0.0, "mean_absolute_difference_in_changes_between_members_as_percent_of_their_mean_size": 3.0}}}, {"quantity": "shift from free HNMe2's C bonded to 3 H and N, in eV", "methods_and_checks": ["Plane-wave PAW DFT in VASP 6.6.1, as the difference of total energies with and without a core hole, corrected on a surface for the hole's periodic images. Each functional takes the same structure, which r²SCAN+rVV10 in our DFT code relaxed, mostly from a learned potential's proposal. Each element's binding energies are tied to one measured line, so the functionals' agreement on their size shows little, and it's their changes between members that test them. The runs have a frozen core, and on our test molecules r²SCAN's 2p shifts of Al, Si, P and S were on average 6 to 7% larger than all-electron PySCF's, by up to 0.6 eV, and some metals' were off by as large a share or more. A small shift whose initial- and final-state parts nearly cancel can be off by a larger one. A member with unlike atoms of an element gives the sort that its note names. Unless the quantity names an element, that atom can be of another element from one member to the next, as the one that binds comes first. Outside metals each face has its own zero, its vacuum level, so a change of binding energy between faces includes that of their potentials, and spectra wouldn't show it as it stands. Members can differ in their site and coverage, and their own records have the known errors."], "members": [{"member": "bare amorphous Al₂O₃", "note": "1s of C in HNMe2, bonded to 3 H and N; counted from free HNMe2's C bonded to 3 H and N", "r²SCAN": 0.89, "HSE06": 0.93, "PBEsol": 0.79}, {"member": "amorphous Al₂O₃ with 7.2 F per nm²", "note": "1s of C in HNMe2, bonded to 3 H and N; counted from free HNMe2's C bonded to 3 H and N; its sort is unchecked against measurements", "r²SCAN": 1.05, "HSE06": 1.08, "PBEsol": 0.97}, {"member": "amorphous Al₂O₃ with 7.2 OH per nm²", "note": "1s of C in HNMe2, bonded to 3 H and N; counted from free HNMe2's C bonded to 3 H and N", "r²SCAN": 0.04, "HSE06": 0.08, "PBEsol": -0.06}], "agreement": {"margin": 0.1, "all methods": {"on_each_member's_sign": {"agree": 2, "disagree": 0, "too_close_to_tell": 1}, "on_each_pair's_order": {"agree": 3, "disagree": 0}}, "HSE06 against r²SCAN": {"on_each_member's_sign": {"agree": 2, "disagree": 0, "too_close_to_tell": 1}, "on_each_pair's_order": {"agree": 3, "disagree": 0}, "mean_difference": 0.0367, "mean_absolute_difference_as_percent_of_the_mean_size": 5.6, "mean_absolute_difference_in_changes_between_members_as_percent_of_their_mean_size": 1.0}, "PBEsol against r²SCAN": {"on_each_member's_sign": {"agree": 2, "disagree": 0, "too_close_to_tell": 1}, "on_each_pair's_order": {"agree": 3, "disagree": 0}, "mean_difference": -0.0933, "mean_absolute_difference_as_percent_of_the_mean_size": 14.1, "mean_absolute_difference_in_changes_between_members_as_percent_of_their_mean_size": 2.0}}}, {"quantity": "shift from the substrate's own line, of a surface atom that the species has changed, in eV", "methods_and_checks": ["Plane-wave PAW DFT in VASP 6.6.1, as the difference of total energies with and without a core hole, corrected on a surface for the hole's periodic images. Each functional takes the same structure, which r²SCAN+rVV10 in our DFT code relaxed, mostly from a learned potential's proposal. Each element's binding energies are tied to one measured line, so the functionals' agreement on their size shows little, and it's their changes between members that test them. The runs have a frozen core, and on our test molecules r²SCAN's 2p shifts of Al, Si, P and S were on average 6 to 7% larger than all-electron PySCF's, by up to 0.6 eV, and some metals' were off by as large a share or more. A small shift whose initial- and final-state parts nearly cancel can be off by a larger one. A member with unlike atoms of an element gives the sort that its note names. Unless the quantity names an element, that atom can be of another element from one member to the next, as the one that binds comes first. Outside metals each face has its own zero, its vacuum level, so a change of binding energy between faces includes that of their potentials, and spectra wouldn't show it as it stands. Members can differ in their site and coverage, and their own records have the known errors."], "members": [{"member": "bare amorphous Al₂O₃", "note": "2p3/2 of surface Al bonded to 3 O, and to N of the species", "r²SCAN": -0.87, "HSE06": -0.86, "PBEsol": -0.77}, {"member": "amorphous Al₂O₃ with 7.2 F per nm²", "note": "2p3/2 of surface Al bonded to F and 4 O, and to N of the species; its sort is unchecked against measurements", "r²SCAN": 0.41, "HSE06": 0.38, "PBEsol": 0.35}, {"member": "amorphous Al₂O₃ with 7.2 OH per nm²", "note": "2p3/2 of surface Al bonded to 5 O, and to N of the species", "r²SCAN": 0.54, "HSE06": 0.55, "PBEsol": 0.51}], "agreement": {"margin": 0.1, "all methods": {"on_each_member's_sign": {"agree": 3, "disagree": 0}, "on_each_pair's_order": {"agree": 3, "disagree": 0}}, "HSE06 against r²SCAN": {"on_each_member's_sign": {"agree": 3, "disagree": 0}, "on_each_pair's_order": {"agree": 3, "disagree": 0}, "mean_difference": -0.00333, "mean_absolute_difference_as_percent_of_the_mean_size": 2.7, "mean_absolute_difference_in_changes_between_members_as_percent_of_their_mean_size": 2.8}, "PBEsol against r²SCAN": {"on_each_member's_sign": {"agree": 3, "disagree": 0}, "on_each_pair's_order": {"agree": 3, "disagree": 0}, "mean_difference": 0.00333, "mean_absolute_difference_as_percent_of_the_mean_size": 10.4, "mean_absolute_difference_in_changes_between_members_as_percent_of_their_mean_size": 11.3}}}]}